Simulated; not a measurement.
{"formula": "CdZnSe2", "space_group": "R3m", "property": "point defect", "of": {"defect": "Nd on Cd's site"}, "method": {"name": "HSE06 supercell at one k-point, with the atoms held where r²SCAN+rVV10 left them after a search in PBEsol, and corrected for its size, with the 4f electrons of Nd held in the core, as many as Nd³⁺ has", "program": "VASP 6.6.1, with our DFT code for the band gap and the permittivities, and pydefect 0.10.1 for the correction", "known_error": "This sort of defect wasn't checked systematically, but donors' levels deeper than 0.1 eV were 0.3 eV from measured ones on average, and anion vacancies' 0.5 eV; any level at which the 4f shell of Nd gains or loses an electron is missing, and so is any charge that needs one."}, "notes": ["Charges from +1 to −1 were calculated, in a supercell of 48 atoms whose images lie 11.0 Å apart. There, at one mean-value k-point, away from Γ, VASP relaxed eleven defect structures with PBEsol, and then, with r²SCAN+rVV10, the best at each charge that the defect held. A relaxation stops, often at its first step in the second functional, once it is predicted to gain under 4 meV more in the first or 8 meV in the second, and that gain is counted. One that runs out of steps may have up to 50 meV left. The size correction (after Kumagai and Oba) uses a static permittivity of 9.6 to 10.0 by axis.", "Only the nearest neighbours are listed, so longer bonds may be left out.", "A shallow level's depth isn't the hybrid's own, since the model takes its mass and permittivity from the study in r²SCAN.", "The remaining notes are on the crystal's structure and ground state.", "The gap in r²SCAN+rVV10 is typically 20 to 30% too narrow, by our tests."], "caution": "Some of these results are doubtful; see the notes after them.", "structure": {"cell": {"a": 4.135, "c": 20.51}, "sites": [["Cd", "3a", 0, 0, 0], ["Zn", "3a", 0, 0, 0.4974], ["Se", "3a", 0, 0, 0.1282], ["Se", "3a", 0, 0, 0.6161]], "relaxed_in": "r²SCAN+rVV10", "starting_structure": "a calculated one from the Materials Project"}, "values": {"host_band_gap_eV": 1.73, "stable_charges": [1, 0], "transition_levels": [{"charges": "+1/0", "above_valence_band_eV": 1.71, "below_conduction_band_eV": 0.02, "kind": "shallow donor"}]}, "ground_state": {"method": "r²SCAN+rVV10", "program": "our DFT code", "energy_above_hull_meV_per_atom": 27, "magnetic_order": "none"}, "notes_on_the_results": {"notes": ["VASP then ran HSE06 on two of the defect's structures and on the perfect cell, with the atoms held. Those are the states that were stable in r²SCAN or might become so, and the hybrid hasn't tested any other charge. The valence-band top is the perfect cell's highest level, moved by r²SCAN's step from its k-point to the true top, and the gap of 1.7 eV is HSE06's by our DFT code.", "As the Fermi level rises through the gap, the defect's charge goes from +1 to 0. (+1/0) is shallow: no deeper state of its electron was found, and a hydrogen-like model with a calculated band mass of 0.12 free-electron masses binds it by roughly 0.017 eV. No negative state was found to be stable in the gap.", "Counting from the valence-band top, the study from r²SCAN+rVV10's energies, in the same gap, has (+1/0) shallow, about 0.017 eV from the conduction-band bottom by a hydrogen-like model.", "At a charge of +1, it has 4 Se at 2.76 to 2.81 Å, where Cd had 4 Se at 2.60 to 2.63 Å.", "In HSE06 some of the charge is in a band at a charge of 0, so that state is left out.", "The 4f electrons of Nd are held in the core, so any band edge, level or trapping that they would bring is left out. At a charge of −1 the extra electrons spread widely from each of the search's usual starting structures that settled in PBEsol, whose conduction band lies too low. So four distorted starting structures were relaxed again at a k-point where that band lies 0.69 eV higher. The lowest structure that kept those electrons localised was relaxed in r²SCAN+rVV10 at the usual k-point, and kept them there too.", "These further numbers aren't settled. A state at a charge of 0 isn't counted, since some of the charge is in a band. If it is counted, then by HSE06's own states, at +1 and 0, (+1/0) lies 0.72 eV inside the conduction band. The energy of so spread an electron depends on the cell. At its one k-point, the perfect crystal's lowest empty level lies 1.03 eV above the conduction-band bottom, and the electron gains up to 0.11 eV by exchange with itself.", "The remaining notes are on the crystal's structure and ground state.", "Another structure of this formula, one built by analogy in space group I-42d, lies 23 meV per atom below the crystal."]}, "run_times": {"this_property": ["Our DFT code, r²SCAN single point, 2 runs (4 atoms): 5 s (108 k-points) and 7 s (392 k-points) on 4 vCPUs (AMD EPYC).", "Our DFT code, r²SCAN single point with band energies, 2 runs (4 atoms, 108 k-points): 4 s (bands at 3 k-points) and 7 s (bands at 68 k-points) on 4 vCPUs (AMD EPYC).", "Our DFT code, HSE06 single point (4 atoms, 196 k-points): 29 s on 16 vCPUs (Intel Xeon).", "Our DFT code, r²SCAN single point with band energies (4 atoms, 196 k-points, bands at 4 k-points): 8 s on 4 vCPUs (Intel Xeon).", "Our DFT code, r²SCAN DFPT Γ-point phonons, permittivity and Born charges with their ground state (4 atoms, 256 k-points, 864-point k-mesh for the density and further k-points of its own for the field's response): 17 s on 16 vCPUs (AMD EPYC).", "pydefect, finite-size charge corrections, 12 runs: 2 to 4 s each on 4 vCPUs (AMD EPYC), summing to 30 s.", "Its runs, timed or not, include those on the perfect crystal, and the semilocal search for the defect's structures."]}}